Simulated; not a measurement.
{"formula": "Mg3Ti3In2", "space_group": "Pm", "property": "plasma frequency and Fermi velocity", "method": {"name": "r²SCAN", "program": "The DFT code and BoltzTraP2 26.3.1", "known_error": "In our tests on 28 metals, its plasma frequencies missed the measured ones by 13% in the median and were mostly too high, most of all in the magnets Fe and FeSn, at 1.7 and 2.6 times the measured."}, "notes": ["BoltzTraP2 interpolated the bands from 198 irreducible k-points. The sums over the Fermi surface are at 300 K, without spin–orbit coupling. The plasma frequency is Drude's, unscreened. All electrons are taken to have one mean free path λ, which isn't calculated. Correlations that make electrons heavier are left out.", "These are the figures of the magnetic order that is given, and can change much with that order.", "The remaining notes are on the crystal's structure and ground state.", "r²SCAN can give a metal moments that are too large, or that the real one lacks, and can choose the wrong order."], "caution": "The crystal's structure or ground state is in some doubt; see the notes after the results.", "values": {"plasma_frequency_eV": 1.74, "rms_fermi_velocity_1e5_m_per_s": 2.25, "resistivity_times_mean_free_path_1e-16_ohm_m2": 40.2, "lowest_plasma_frequency_eV": 1.31, "highest_plasma_frequency_eV": 2.03, "resistivity_times_mean_free_path_along_best_axis_1e-16_ohm_m2": 33.2, "resistivity_times_mean_free_path_along_worst_axis_1e-16_ohm_m2": 64.9}, "structure": {"cell": {"a": 6.058, "b": 4.899, "c": 6.09, "beta": 119.1}, "sites": [["Mg", "1a", 0, 0, 0], ["Mg", "1a", -0.0017, 0, 0.4883], ["Mg", "1b", 0.3287, 0.5, 0.6668], ["Ti", "1a", 0.4886, 0, 0.4753], ["Ti", "1b", 0.349, 0.5, 0.1881], ["Ti", "1b", 0.8231, 0.5, 0.1667], ["In", "1a", 0.4985, 0, 0.9958], ["In", "1b", 0.8291, 0.5, 0.6724]], "relaxed_in": "r²SCAN", "starting_structure": "a calculated one from the Open Quantum Materials Database"}, "ground_state": {"method": "r²SCAN", "program": "dft", "energy_above_hull_meV_per_atom": 51, "magnetic_order": "antiferromagnetic", "kind_of_order_is_decided_in_this_method": false}, "notes_on_the_results": {"notes": ["The plasma frequency is 2.03 eV at 4° from c, 1.80 along b and 1.31 at 4° from the normal to the bc plane, with a root mean square of 1.74. On their own k-mesh, these sums have 0.45 states per eV and atom at the Fermi level.", "The resistivity times λ is 33.2 × 10⁻¹⁶ Ω m² at 3° from c, 34.5 along b and 64.9 at 3° from the normal to the bc plane, with a harmonic mean of 40.2.", "The remaining notes are on the crystal's structure and ground state.", "The magnetic order is undecided, since the lowest states are too close to rank with confidence."]}, "run_times": {"this_property": ["r²SCAN single point with band energies, 3 runs (16 atoms, 288 k-points, spin-polarised): from 61 s (bands at 76 k-points) to 2.2 min (bands at 320 k-points) on 16 vCPUs (Intel Xeon), summing to 5.3 min.", "BoltzTraP2, band interpolation and Boltzmann transport, 2 runs (16 atoms, 16 bands): 5 s (76 irreducible k-points) and 6 s (198 irreducible k-points) on 4 vCPUs (Intel Xeon).", "Together these used 86 vCPU-minutes."]}}